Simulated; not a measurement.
{"formula": "YPdBi", "space_group": "F-43m", "property": "surface energy and band edges", "of": {"face": "(1 0 0)", "terminations": ["YBi, with Pd at 1.67 Å beneath it as cut", "Pd, with YBi at 1.67 Å beneath it as cut"]}, "method": {"name": "r²SCAN on a slab, with HSE06 for the band edges that are marked so", "program": "dft", "known_error": "In our tests on ten faces, ionisation energies were on average 0.4 eV off in HSE06 and 0.8 in r²SCAN, and up to 1.1 and 1.7 too low (MgO), and seven faces' affinities 0.3 and 0.4 eV off on average, and up to 0.9 and 1.2; the surface energy is untested."}, "notes": ["The band edges given are the crystal's own.", "The surface stress is rough: in our test on one face of a metal, it went from 0.8 to 1.9 N/m with the mesh and the thickness.", "The cut breaks 8.9 Pd–Bi (2.90 Å), 8.9 Y–Bi (3.34 Å) and 8.9 Y–Pd (2.90 Å) bonds per nm², for the two new faces together.", "The slab's two sides differ, so its energy and stress are their means, and any pair of numbers is in the order of the terminations.", "The slab is bare and stoichiometric. A learned potential (PET-OMat) chose its cut and starting positions, from which r²SCAN relaxed it, with its middle held. A reconstruction may have been missed.", "The remaining notes are on the crystal's structure and ground state.", "The ground state's two gaps alone don't show whether spin–orbit coupling has inverted the bands.", "Without spin–orbit coupling, the gap in r²SCAN of a compound of Pb, Bi or Po can be far wider than the real one, as it is in PbTe and Bi₂Te₃.", "With spin–orbit coupling a gap in r²SCAN is usually too narrow, unless the bands are inverted, so it needn't be nearer the real one than the gap without."], "caution": "Some of these results are doubtful; see the notes after them.", "values": {"mean_surface_energy_J_per_m2": 1.07, "ionisation_energy_eV": [3.32, 3.6], "electron_affinity_eV": [3.13, 3.42], "ionisation_energy_hse06_eV": [3.33, 3.61], "electron_affinity_hse06_eV": [3.02, 3.3], "work_function_eV": [3.11, 3.4], "mean_tensile_surface_stress_averaged_over_directions_N_per_m": 0.7, "outer_atoms_move_out_from_slab_middle_A": [{"Y": -0.1, "Bi": 0.1}, {"Pd": -0.27}]}, "structure": {"cell": {"a": 6.686}, "sites": [["Y", "4a", 0, 0, 0], ["Pd", "4c", 0.25, 0.25, 0.25], ["Bi", "4b", 0.5, 0.5, 0.5]], "relaxed_in": "r²SCAN", "starting_structure": "a calculated one from the Materials Project", "slab": {"atoms": 21, "thickness_A": 23.4, "surface_cell": {"a": 4.73, "b": 4.73, "gamma": 90.0}}}, "ground_state": {"method": "r²SCAN", "program": "dft", "energy_above_hull_meV_per_atom": 0, "magnetic_order": "none"}, "notes_on_the_results": {"notes": ["The slab has next to no gap, because its faces have states of their own or charge passes between them. Moments or a larger reconstruction could open a gap and lower the energy.", "HSE06 was run on a mesh that is coarse for a slab with no gap, so its band edges are less sure.", "The values leave out spin–orbit coupling, which takes the crystal's gap from 0.18 to 0.06 eV, and can move both band edges. If it inverts the bands, the real face may have states that cross the gap.", "Another cut of this face gives 1.03 J/m²."]}, "run_times": {"this_property": ["The learned potential PET-OMat, first guess at the structure, which DFT may not use (3 atoms): 9 s on 4 vCPUs (Intel Xeon).", "The learned potential PET-OMat, screening and relaxations of candidate slabs, 3 runs (at most 128 atoms): from 34 s (1 face) to 84 s (8 faces) on 16 vCPUs (AMD EPYC), summing to 2.6 min.", "r²SCAN single point, 17 runs: from 8 s (3 atoms, 324 k-points) to 12 min (30 atoms, 81 k-points, cell with vacuum) on 4 vCPUs, summing to 23 min.", "r²SCAN single point, 6 runs (cell with vacuum): from 12 s (18 atoms, 144 k-points) to 75 s (42 atoms, 81 k-points) on 16 vCPUs, summing to 4.9 min.", "r²SCAN relaxation in a fixed cell, 4 runs (cell with vacuum): from 28 s (12 atoms, 25 k-points, 4 steps) to 1.9 min (30 atoms, 16 k-points, 4 steps) on 4 vCPUs (Intel Xeon), summing to 4.0 min.", "r²SCAN relaxation in a fixed cell, 7 runs (cell with vacuum): from 8 s (12 atoms, 64 k-points, 4 steps) to 83 s (21 atoms, 64 k-points, 4 steps) on 16 vCPUs, summing to 4.1 min.", "r²SCAN relaxation in a fixed cell (30 atoms, 36 k-points, cell with vacuum, 3 steps): 5 s on one H100 GPU.", "r²SCAN single point with band energies, 3 runs (cell with vacuum): from 66 s (21 atoms, 144 k-points, bands at 28 k-points) to 79 s (42 atoms, 81 k-points, bands at 16 k-points) on 16 vCPUs (AMD EPYC), summing to 3.5 min.", "r²SCAN single point with band energies (3 atoms, 6×6×6 k-mesh, bands at 1 k-point): 4 s on 4 vCPUs (Intel Xeon).", "HSE06 single point with band energies, 4 runs (3 atoms, 6×6×6 k-mesh): from 11 s (bands at 1 k-point) to 15 s (bands at 2 k-points) on 16 vCPUs (AMD EPYC), summing to 53 s.", "HSE06 single point, 4 runs (cell with vacuum): from 30 s (15 atoms, 25 k-points) to 2.1 min (21 atoms, 15 k-points) on 16 vCPUs, summing to 4.8 min.", "Together these used 7.4 vCPU-hours and 5 s of an H100.", "These runs were for 4 cuts of its faces together."]}}